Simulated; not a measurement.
{"formula": "Mg2Ag5Zn5", "space_group": "C2/m", "property": "orbital make-up of the electronic states", "method": {"name": "r²SCAN, with Löwdin's projections of the states", "program": "our DFT code", "known_error": "In our tests on 61 crystals, our DFT code and VASP agreed within 0.05 eV on a centre and 1 point on a share nine times in ten, but another choice of orbitals often changes a share by 10 to 60% of itself, and typically moves a centre by 0.1 eV, or by 0.3 for an early metal's d and 0.7 for a metal's p."}, "notes": ["Our DFT code projects the states on free atoms' orbitals, made orthogonal by Löwdin's method, and our own script averages over energy, so counts and shares are approximate.", "A shell's centre is the mean energy of the middle 80% of its filled states, over all its element's atoms, and its marks are the means around their 10% and 90% points. Its count includes its share of the bonds, so a formally empty shell has one too.", "In our tests against measurement (in arXiv:1505.05245 and arXiv:2007.11150), r²SCAN put the d states of Zn and Cd 1.6 to 3.2 eV too high.", "Energies are from the Fermi level, and states are counted down to −12 eV, or −17 for Zn 3d. A shell may have gaps between its marks, so its centre is a mean and needn't be a level. Weight in a distant band can pull a mark far out, and the centre too.", "Densities of states are of both spins, and are converged to about 5%, except beside narrow peaks and in dips. Those at the Fermi level are averaged over about 0.1 eV, so beside a steep edge they take in its tail."], "caution": "Some of these results are doubtful; see the notes after them.", "values": {"filled_shells": {"Ag 4d": {"electrons_per_atom": 9.9, "centre_eV": -5.49, "lower_mark_eV": -6.6, "upper_mark_eV": -4.5}, "Zn 3d": {"electrons_per_atom": 10.0, "centre_eV": -7.83, "lower_mark_eV": -8.2, "upper_mark_eV": -7.2}}, "states_at_the_fermi_level_per_eV_per_atom": 0.23, "mean_states_per_eV_per_atom_in_ranges_from_the_fermi_level": {"−1.5 to 0 eV": 0.26, "−0.3 to 0 eV": 0.23, "0 to 0.3 eV": 0.22, "0 to 1.5 eV": 0.24}, "shares_at_the_fermi_level_percent": {"Ag 4d": 5, "Zn 3d": 1, "the rest": 94}, "states_at_the_fermi_level_per_eV_per_atom_of_its_element": {"Ag 4d": 0.029, "Zn 3d": 0.004}}, "structure": {"cell": {"a": 12.79, "b": 3.577, "c": 9.579, "beta": 118.39}, "sites": [["Mg", "4i", 0.4144, 0, 0.7463], ["Ag", "2a", 0, 0, 0], ["Ag", "4i", 0.0887, 0, 0.7554], ["Ag", "4i", 0.1649, 0, 0.5106], ["Zn", "2d", 0, 0.5, 0.5], ["Zn", "4i", 0.2509, 0, 0.238], ["Zn", "4i", 0.3311, 0, 0.9956]], "relaxed_in": "r²SCAN", "starting_structure": "a calculated one from the Alexandria database"}, "ground_state": {"method": "r²SCAN", "program": "our DFT code", "energy_above_hull_meV_per_atom": 30, "magnetic_order": "none"}, "notes_on_the_results": {"notes": ["Within 1.5 eV of the Fermi level the density of states, per eV and atom and averaged over about 0.1 eV, is highest (0.30) at the lower end of that range. Within 1.5 eV of the Fermi level it is lowest (0.22) at +0.30 eV.", "The rest of the states lies in shells that aren't named, such as most elements' outer s, or in no orbital, as between the atoms. At the Fermi level it is so large that the named shells are a poor description. Most metals' empty p shells aren't projected on, so their neighbours' counts and shares take in part of that weight."]}, "run_times": {"this_property": ["Our DFT code, r²SCAN single point with density of states (12 atoms, 11×11×11 k-mesh, 20×20×20 k-mesh for the density of states): 2.8 min on 16 vCPUs (AMD EPYC)."]}}